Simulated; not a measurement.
{"material": "amorphous SiO₂/largely crystalline HfO₂ with an oxide layer of 75% Dy and 25% Al", "family": "dipole layers between amorphous silica and largely crystalline hafnia", "design": {"dopant": "Dy", "codopant": "Al", "share": 25}, "added_cations_1e14_per_cm2": {"Al": 1.81, "Dy": 5.44}, "method": "Learned potentials made this structure. NEP89 quenched the two films, and PET-MAD relaxed them, and then, with every mass set to 25 u, melted the middle of the stack at 5000 K, held it at 3200 K for 4.5 ps, cooled it to 1400 K in 9 ps and then to 100 K, and relaxed it. r²SCAN in our DFT code at 500 eV (PAW, Γ point, dipole correction) then relaxed it for up to 12 steps, towards 0.12 eV/Å. Atoms tagged 0 stayed where the potentials put them, and those tagged 2 moved as one body. The undoped stacks' and crystalline oxides' values were calculated beforehand in our DFT code, with the same PAW files. A threshold shift is the vacuum step of a blank, which is the same stack with a layer of HfO₂, less this stack's. The learned potential is poor for open 4f shells, so it melted Y in place of Dy, and only the DFT relaxation tells the two apart. There Dy is trivalent, with its 4f electrons held in the core, so their levels are left out of the gap.", "check_against_measurements": "This method missed its check: for six elements, differences between mean shifts were 0.32 V off, where 0.25 was allowed and predicting no change gives 0.44. That supports a large change's direction, and not its size. The other quantities are unchecked. Measured with Al alone, in other stacks: +40 mV for each 10¹⁴/cm² (Suarez-Segovia et al., IEEE Electron Device Letters), and +0.12 V for 0.56 nm of its oxide (Zheng et al., IEEE Transactions on Electron Devices, 2022). Measured with Dy alone, in other stacks: about −0.25 V from a 1 nm cap, of which an unknown share reached the interface (Van Elshocht et al., Journal of Vacuum Science and Technology B 27, 209, 2009).", "limits": "There is no silicon channel, gate metal or fixed charge, and the layer was put at the interface by hand. The potentials have no explicit long-range electrostatics. PET-MAD's energies favour large dipoles more than r²SCAN's do, so it probably exaggerates differences between layers. The slab's free faces can set its gap. The melt's height is fixed by an assumed volume for each oxide, which the added thickness mostly repeats.", "note": "This is one small glass. Its step scatters from glass to glass by 0.6 to 1.2 V, depending on the layer, so only the mean of many is a prediction. A state's shares are as our DFT code divides it among the atoms, and another division would give other shares.", "caution": "Some of these results are doubtful; see the notes after them.", "zero_of_the_shifts": "The blank only adds HfO₂ to HfO₂, which should shift nothing, yet its vacuum step lies 0.26 ± 0.05 V from that of the stack with no layer, for an unknown cause. So the zero of these shifts is unsure by about that much, and those from the blank were mostly more negative than the measured ones.", "threshold_shift_of_all_cells_V": {"mean": -0.287, "standard_error": 0.082, "cells": 128, "mean_from_the_stack_with_no_layer": -0.023}, "r2SCAN": {"vacuum_step_hafnia_less_silica_eV": -0.757, "slab_gap_eV": 4.006, "highest_filled_state_shares": {"O": 0.96, "Si": 0.0, "Hf": 0.04, "Dy": 0.0, "Al": 0.0}, "lowest_empty_state_shares": {"O": 0.52, "Si": 0.01, "Hf": 0.44, "Dy": 0.02, "Al": 0.01}, "threshold_shift_V": -0.538, "largest_force_left_eV_per_angstrom": 0.113, "dopants": {"Al": {"effective_coordination_number": 3.93, "oxygen_bond_angstrom": 1.772, "share_of_its_oxygens_on_Si": 0.14, "share_of_its_oxygens_on_Hf": 0.86}, "Dy": {"effective_coordination_number": 5.75, "oxygen_bond_angstrom": 2.306, "share_of_its_oxygens_on_Si": 0.4, "share_of_its_oxygens_on_Hf": 0.6}}, "Si_O_Si_bridges": 43, "oxygens_on_one_Si": 10, "O_O_bonds": 0}, "structure_from_the_learned_potentials": {"cell_angstrom": [10.5, 10.5, 29.0], "elements": "O O Si O O O O Si O O O Si O O O Si O Si Si O O O O O O O Si O Si Si O O O Si O O Si O Si O Si O O O O Si O O Si O Si O O O O Si O O Si O O Si Si O O Si Si O Si Si O O O O Hf O O O O O O O O O Hf Hf O Hf Hf O O Hf O Hf O O O Hf O Hf Hf O O O O O O Hf Hf O O O Hf Hf O O Hf O Hf O O Hf O O O Hf O O O O Hf Hf O Hf O O O Hf O O O O Hf Hf Dy O Dy Dy O O O O O O O Al Dy O O O Dy O Al Dy", "tags": "10001001100001100100101100100110101011111001100111110011100001001111001122121112221222121112211211212121222122111212121122221221111222112111212111111111111111111111", "positions_angstrom": [[6.411, 9.026, 9.863], [10.329, 9.98, 5.43], [3.38, 1.358, 6.133], [6.757, 5.049, 8.327], [0.856, 9.19, 9.752], [6.169, 8.656, 5.63], [4.841, 9.188, 7.812], [10.328, 1.974, 15.007], [3.018, 5.268, 12.103], [3.032, 5.545, 5.205], [8.821, 7.913, 5.506], [7.364, 7.682, 6.173], [7.902, 3.769, 6.358], [8.576, 7.526, 10.248], [3.46, 1.846, 10.396], [0.332, 0.782, 6.248], [10.494, 8.426, 7.538], [4.349, 2.041, 9.047], [10.331, 9.633, 8.627], [9.469, 2.91, 8.354], [9.202, 4.46, 10.501], [4.723, 3.605, 8.954], [5.358, 5.539, 10.668], [5.585, 0.958, 9.117], [10.488, 4.592, 6.65], [1.016, 7.548, 5.239], [10.252, 3.529, 9.669], [3.54, 8.05, 5.867], [9.413, 3.357, 6.793], [4.592, 5.321, 12.129], [7.203, 1.825, 18.342], [0.295, 0.471, 7.852], [0.444, 2.537, 10.789], [10.304, 8.426, 5.908], [5.115, 6.404, 13.242], [1.853, 0.997, 5.812], [1.352, 9.042, 11.262], [5.252, 3.846, 12.677], [3.358, 0.467, 11.236], [7.979, 4.047, 12.801], [0.912, 2.744, 12.383], [9.912, 2.078, 5.926], [6.963, 6.157, 5.87], [6.74, 3.347, 10.588], [0.89, 4.562, 9.123], [3.625, 4.202, 5.971], [1.872, 6.428, 7.37], [2.495, 8.005, 11.654], [7.79, 8.5, 9.209], [3.917, 9.795, 10.216], [5.951, 4.431, 9.624], [0.454, 6.253, 14.994], [3.558, 1.579, 7.74], [3.666, 2.724, 5.281], [6.669, 1.73, 12.92], [5.195, 9.87, 9.223], [2.4, 2.546, 12.905], [4.324, 0.111, 5.666], [2.386, 6.914, 5.886], [5.187, 4.408, 6.338], [7.48, 7.823, 7.773], [8.992, 7.866, 11.796], [4.714, 9.126, 6.211], [2.556, 3.998, 7.194], [8.004, 8.899, 12.429], [9.226, 4.768, 12.08], [6.716, 3.163, 12.219], [1.836, 0.046, 11.665], [6.7, 4.818, 6.715], [1.29, 4.928, 7.606], [9.253, 6.351, 12.429], [8.784, 9.785, 9.056], [6.366, 5.759, 23.731], [1.116, 8.513, 21.97], [2.562, 0.264, 16.461], [1.108, 5.786, 21.779], [6.446, 4.01, 19.999], [1.42, 3.321, 18.62], [6.218, 9.87, 20.062], [4.62, 8.515, 21.959], [4.619, 0.54, 21.774], [6.367, 0.509, 23.726], [0.046, 8.412, 12.05], [2.864, 5.761, 23.725], [9.869, 9.633, 22.268], [8.115, 1.796, 23.363], [1.173, 5.464, 17.347], [8.115, 7.045, 23.361], [1.081, 1.78, 19.786], [3.03, 2.1, 15.872], [0.229, 4.307, 12.618], [4.616, 1.798, 23.357], [4.615, 3.264, 21.968], [7.152, 2.343, 16.37], [3.135, 5.154, 15.478], [9.866, 8.198, 23.795], [6.042, 8.838, 14.448], [8.292, 3.405, 19.296], [6.364, 8.2, 23.782], [4.491, 3.69, 19.547], [4.616, 7.05, 23.352], [8.748, 1.67, 15.315], [6.364, 2.95, 23.792], [3.686, 10.042, 15.046], [1.112, 3.261, 21.968], [9.863, 5.756, 23.731], [8.122, 8.51, 21.97], [9.666, 5.455, 16.311], [9.862, 4.38, 22.261], [9.863, 2.948, 23.788], [1.422, 7.242, 19.215], [9.849, 4.555, 20.048], [4.401, 0.06, 19.663], [2.863, 4.381, 22.261], [9.609, 1.851, 19.629], [2.87, 8.2, 23.782], [2.257, 6.948, 16.015], [9.87, 0.508, 23.74], [1.132, 5.354, 19.5], [2.903, 4.681, 20.201], [2.864, 2.949, 23.788], [2.869, 9.633, 22.257], [8.122, 0.534, 21.783], [4.617, 5.785, 21.775], [9.993, 9.585, 20.218], [1.114, 1.797, 23.36], [2.871, 0.509, 23.724], [6.207, 0.719, 15.691], [3.64, 1.915, 19.664], [6.999, 8.779, 17.31], [2.344, 3.804, 16.729], [6.366, 4.382, 22.262], [8.113, 3.257, 21.968], [1.113, 7.047, 23.359], [8.485, 3.939, 17.374], [5.906, 3.538, 15.447], [8.114, 5.784, 21.779], [0.891, 9.082, 18.957], [7.742, 6.258, 15.695], [2.753, 9.593, 20.117], [1.112, 0.538, 21.779], [1.53, 0.541, 18.346], [6.373, 9.633, 22.257], [5.378, 9.275, 16.272], [8.193, 10.414, 19.235], [0.603, 0.6, 15.565], [4.177, 8.596, 13.238], [4.348, 2.03, 13.989], [9.488, 7.049, 17.381], [4.175, 10.284, 17.665], [4.116, 4.092, 17.715], [0.392, 3.322, 15.715], [8.981, 9.007, 15.276], [4.285, 0.327, 12.545], [2.509, 7.655, 14.234], [10.317, 9.609, 16.192], [5.506, 5.714, 15.345], [9.726, 9.768, 17.793], [4.314, 7.462, 16.346], [1.427, 8.863, 16.698], [1.368, 6.401, 12.885], [10.4, 1.896, 13.375], [8.2, 7.848, 16.44], [7.591, 10.33, 13.957]]}, "structure_after_r2SCAN": {"cell_angstrom": [10.5, 10.5, 29.0], "elements": "O O Si O O O O Si O O O Si O O O Si O Si Si O O O O O O O Si O Si Si O O O Si O O Si O Si O Si O O O O Si O O Si O Si O O O O Si O O Si O O Si Si O O Si Si O Si Si O O O O Hf O O O O O O O O O Hf Hf O Hf Hf O O Hf O Hf O O O Hf O Hf Hf O O O O O O Hf Hf O O O Hf Hf O O Hf O Hf O O Hf O O O Hf O O O O Hf Hf O Hf O O O Hf O O O O Hf Hf Dy O Dy Dy O O O O O O O Al Dy O O O Dy O Al Dy", "tags": "10001001100001100100101100100110101011111001100111110011100001001111001122121112221222121112211211212121222122111212121122221221111222112111212111111111111111111111", "positions_angstrom": [[6.401, 9.043, 9.852], [10.329, 9.98, 5.43], [3.38, 1.358, 6.133], [6.757, 5.049, 8.327], [0.876, 9.206, 9.73], [6.169, 8.656, 5.63], [4.841, 9.188, 7.812], [10.115, 2.037, 14.915], [2.896, 5.236, 11.988], [3.032, 5.545, 5.205], [8.821, 7.913, 5.506], [7.364, 7.682, 6.173], [7.902, 3.769, 6.358], [8.542, 7.518, 10.232], [3.413, 1.854, 10.378], [0.332, 0.782, 6.248], [10.494, 8.426, 7.538], [4.335, 2.049, 9.052], [10.331, 9.633, 8.627], [9.469, 2.91, 8.354], [9.161, 4.485, 10.483], [4.723, 3.605, 8.954], [5.293, 5.584, 10.633], [5.57, 0.967, 9.132], [10.488, 4.592, 6.65], [1.016, 7.548, 5.239], [10.225, 3.557, 9.663], [3.54, 8.05, 5.867], [9.413, 3.357, 6.793], [4.464, 5.36, 12.065], [6.927, 1.945, 18.241], [0.295, 0.471, 7.852], [0.402, 2.549, 10.765], [10.304, 8.426, 5.908], [4.887, 6.472, 13.196], [1.853, 0.997, 5.812], [1.331, 9.016, 11.241], [5.157, 3.924, 12.652], [3.332, 0.478, 11.222], [7.898, 4.103, 12.802], [0.824, 2.764, 12.364], [9.912, 2.078, 5.926], [6.963, 6.157, 5.87], [6.698, 3.397, 10.598], [0.869, 4.586, 9.121], [3.625, 4.202, 5.971], [1.872, 6.428, 7.37], [2.458, 7.955, 11.605], [7.776, 8.511, 9.204], [3.888, 9.806, 10.198], [5.922, 4.467, 9.62], [0.21, 6.356, 14.909], [3.558, 1.579, 7.74], [3.666, 2.724, 5.281], [6.554, 1.806, 12.918], [5.178, 9.879, 9.223], [2.296, 2.538, 12.911], [4.324, 0.111, 5.666], [2.386, 6.914, 5.886], [5.187, 4.408, 6.338], [7.48, 7.823, 7.773], [8.947, 7.885, 11.778], [4.714, 9.126, 6.211], [2.556, 3.998, 7.194], [7.97, 8.941, 12.389], [9.154, 4.792, 12.062], [6.616, 3.234, 12.225], [1.833, 0.002, 11.689], [6.7, 4.818, 6.715], [1.29, 4.928, 7.606], [9.177, 6.372, 12.413], [8.786, 9.785, 9.061], [6.075, 5.937, 23.601], [0.825, 8.691, 21.84], [2.333, 0.366, 16.38], [0.817, 5.964, 21.649], [6.185, 4.206, 19.865], [1.178, 3.445, 18.535], [5.95, 10.016, 19.953], [4.329, 8.693, 21.829], [4.328, 0.718, 21.644], [6.076, 0.687, 23.596], [0.012, 8.391, 12.0], [2.573, 5.939, 23.595], [9.578, 9.811, 22.138], [7.824, 1.974, 23.233], [0.898, 5.561, 17.245], [7.824, 7.223, 23.231], [0.749, 1.91, 19.677], [2.842, 2.202, 15.859], [0.147, 4.323, 12.606], [4.325, 1.976, 23.227], [4.324, 3.442, 21.838], [6.946, 2.432, 16.279], [2.82, 5.271, 15.33], [9.575, 8.376, 23.665], [5.864, 8.898, 14.407], [8.006, 3.544, 19.182], [6.073, 8.378, 23.652], [4.237, 3.926, 19.406], [4.325, 7.228, 23.222], [8.534, 1.744, 15.21], [6.073, 3.128, 23.662], [3.489, 10.175, 14.961], [0.821, 3.439, 21.838], [9.572, 5.934, 23.601], [7.831, 8.688, 21.84], [9.412, 5.568, 16.204], [9.57, 4.558, 22.131], [9.572, 3.126, 23.658], [1.21, 7.377, 19.045], [9.556, 4.695, 19.91], [4.153, 0.223, 19.553], [2.572, 4.559, 22.131], [9.309, 1.977, 19.501], [2.578, 8.378, 23.652], [1.991, 7.058, 15.97], [9.578, 0.686, 23.61], [0.848, 5.501, 19.384], [2.61, 4.84, 20.081], [2.572, 3.127, 23.658], [2.578, 9.81, 22.127], [7.831, 0.712, 21.653], [4.326, 5.963, 21.645], [9.735, 9.751, 20.1], [0.823, 1.974, 23.23], [2.58, 0.686, 23.594], [5.963, 0.812, 15.602], [3.55, 2.102, 19.416], [6.774, 8.904, 17.259], [2.092, 3.915, 16.626], [6.075, 4.559, 22.132], [7.822, 3.435, 21.838], [0.822, 7.225, 23.229], [8.232, 4.029, 17.246], [5.657, 3.595, 15.385], [7.822, 5.962, 21.649], [0.654, 9.226, 18.87], [7.464, 6.356, 15.642], [2.472, 9.784, 20.004], [0.82, 0.716, 21.649], [1.28, 0.695, 18.242], [6.082, 9.811, 22.127], [5.156, 9.371, 16.215], [7.921, 10.527, 19.112], [0.386, 0.679, 15.478], [3.975, 8.66, 13.249], [4.244, 2.034, 14.024], [9.243, 7.149, 17.29], [3.916, 10.329, 17.576], [3.856, 4.404, 17.584], [0.168, 3.39, 15.612], [8.745, 9.094, 15.211], [4.271, 0.358, 12.516], [2.241, 7.795, 14.198], [10.088, 9.699, 16.105], [5.229, 5.781, 15.306], [9.491, 9.899, 17.69], [4.071, 7.564, 16.24], [1.194, 8.977, 16.626], [1.287, 6.394, 12.858], [10.248, 1.928, 13.29], [7.947, 7.947, 16.369], [7.393, 10.372, 13.875]]}, "notes_on_the_results": {"known_limit": "Where our DFT code holds a lanthanide's 4f shell in the core, it uses pslibrary's PAW files with an added f projector. That projector was set by agreement with VASP, so a repeat in VASP isn't wholly independent. "}, "run_times": ["melt and quench of 2 cells with the learned potential PET-MAD, 64 runs (164 atoms): 2,226 to 5,604 s each on 4 vCPUs (AMD EPYC, Intel Xeon).", "r²SCAN relaxation in our DFT code, 128 runs (164 atoms): 126 to 999 s each on 16 vCPUs (AMD EPYC, Intel Xeon).", "HSE06 single point in our DFT code, 4 runs (164 atoms): 630 to 1,630 s each on 16 vCPUs (AMD EPYC, Intel Xeon)."]}